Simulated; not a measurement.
{"material": "Pnma PdGe(011) on I4/mmm Gd₂BiO₂(101)", "family": "joints between two conductors", "design": {"substrate": "Gd2BiO2", "film": "PdGe", "fit": 1}, "method": "One abrupt interface between two stoichiometric slabs in vacuum, at 0 K, with the film strained to the substrate. Indices are on the axes of each space group's standard setting. Each crystal was relaxed beforehand in r²SCAN+rVV10 in VASP. The learned potential PET-MAD ranked its faces and endings, and with D3 chose the arrangement, and but for magnetic metals and some other magnets set the film's thinning and inner displacements and each slab's far face, which DFT holds as they are. r²SCAN+rVV10 in our DFT code (PAW, 480 eV, dipole correction) relaxed up to 6 Å on each side of the interface, and the same atoms of each slab alone, for up to three pairs of endings. The values are those of the pair with the highest work of separation less the cost of its two cuts, which is the potential's less what the bare slabs gain in DFT.", "check_against_measurements": {"summary": "The works were compared with published values for 30 pairs. The 6 pairs of solid elements, whose values rest on estimated surface energies, were 0.27 J/m² off (root mean square), but the 24 of a metal on a carbide, nitride or boride, mostly measured as liquid drops and then raised by 28% (the median by which the solid metals' calculated surface energies exceed their liquids' measured surface tensions), were 1.3 J/m² too high on average, and their differences hardly beat predicting none (1.15 against 1.26 J/m²). The work functions of 41 faces, nearly all of elements, were 0.31 eV off, and 0.11 eV too low on average. Works between other compounds, and the distance, are unchecked. About a fifth of the library was added after this comparison: most of its magnets, ordered alloys and semimetals, every crystal of over 24 atoms, and those with Pr, Nd or a noble gas.", "properties": {"work of separation": {"bar": "missed, with an error in a change of 1.18 J/m², against a bar of 0.45 and 1.44 for predicting no change", "least_change_taken_as_resolved": "1.45 J/m²"}, "contact potential": {"bar": "missed, with an error in a change of 0.41 eV, against a bar of 0.30 and 0.82 for predicting no change", "least_change_taken_as_resolved": "0.45 eV"}}}, "known_limit": "Where our DFT code holds a lanthanide's 4f shell in the core, it uses pslibrary's PAW files with an added f projector. That projector was set by agreement with VASP, so a repeat in VASP isn't wholly independent.", "warnings": ["The 4f electrons of Gd are held in the core, as for a trivalent atom, by pslibrary's PAW files with an added f projector that was set by agreement with VASP.", "Nothing tests how far the two crystals would react in time, or whether this interface could be grown. Other faces, endings or oxygen contents can give very different values."], "substrate": {"formula": "Gd2BiO2", "space_group": "I4/mmm", "lattice_lengths_A": [3.882, 3.882, 13.511], "face": "(101)", "cells_in_the_ending": 1, "outer_planes_before_relaxing": "O, Gd at 0.3 Å, Gd at 1.6 Å, O at 1.9 Å", "on_the_relaxed_bare_face": "each element's outermost atom lies at a depth of 0.0 Å for O, 0.5 Å for Gd and 2.4 Å for Bi", "bare_work_function_eV": 2.15}, "film": {"formula": "PdGe", "space_group": "Pnma", "lattice_lengths_A": [5.766, 3.518, 6.301], "face": "(011)", "cells_in_the_ending": 1, "outer_planes_before_relaxing": "Ge₂, Pd₂ at 0.8 Å, Pd₂ at 1.2 Å, Ge₂ at 2.0 Å", "on_the_relaxed_bare_face": "each element's outermost atom lies at a depth of 0.0 Å for Ge and 0.9 Å for Pd", "note": "The lattice lengths are the unstrained crystal's, and the bare levels the strained film's.", "bare_work_function_eV": 4.73}, "fit": "2 cells of PdGe(011) on 3 of Gd₂BiO₂(101), with [11-1] along [1-3-1], in 81.9 Å² and 124 atoms; the film is strained by +1.0% and −2.6% in the plane and +0.8% along its normal", "values": {"work_of_separation_J_per_m2": 1.19, "shortest_distance_across_A": 1.88, "contact_potential_eV": 2.58}, "standard_errors": {}, "definitions": {"work_of_separation_J_per_m2": "The energy to part the interface into two relaxed slabs, with the film still strained.", "shortest_distance_across_A": "The shortest distance between an atom of the substrate and one of the film.", "contact_potential_eV": "The film's work function less the substrate's, on the bare faces that join."}, "search": ["the learned potential PET-MAD, with D3's dispersion, relaxed 48 placings of 3 pairs of endings, and has a work of separation of 1.20 J/m² for this one", "Gd₂BiO₂ ends, before relaxing and in one cell of its face, in O, Gd at 0.3 Å, Gd at 1.6 Å, O at 1.9 Å", "PdGe ends, before relaxing and in one cell of its face, in Ge₂, Pd₂ at 0.8 Å, Pd₂ at 1.2 Å, Ge₂ at 2.0 Å", "the potential has no spin, and was given Y in place of Gd"], "other_endings": ["in the same DFT with Gd₂BiO₂ ending in Bi, O at 0.9 Å, Gd at 1.2 Å, Gd at 2.5 Å, which ranks 0.13 J/m² behind: contact potential +1.08 eV and work of separation 1.05 J/m², with a bare work function of 3.65 eV for Gd₂BiO₂ and Ge–O nearest across (its joined cell's furthest atom, of Bi, moved 1.29 Å; less sure, for a rearranged joined cell)", "in the same DFT with Gd₂BiO₂ ending in Gd, O at 0.3 Å, Bi at 1.2 Å, O at 2.2 Å, which ranks 0.18 J/m² behind: contact potential +2.24 eV and work of separation 1.13 J/m², with a bare work function of 2.50 eV for Gd₂BiO₂ and Ge–O nearest across (its joined cell's furthest atom, of Bi, moved 0.56 Å)"], "bonding": "shortest distance across 1.88 Å (Ge–O, the film's atom first); contacts within 1.17 times their covalent radii and 0.7 Å of both atoms' shortest: Ge–O 2.4 per nm² at 1.88–1.89 Å, Ge–Gd 4.9 per nm² at 3.09–3.59 Å, Pd–Gd 4.9 per nm² at 3.09–3.58 Å", "structure": {"cell_A": [[-5.823, -7.029, 0.0], [5.823, -7.029, 0.0], [0.0, 0.0, 40.32]], "symbols": "Bi O Gd Gd O Bi O Gd Gd O Bi O Gd Gd O Bi O Gd Gd O Bi O Gd Gd O Bi O Gd Gd O Bi O Gd Gd O Bi O Gd Gd O Bi O Gd Gd O Bi O Gd Gd O Bi O Gd Gd O Bi O Gd Gd O Ge Ge Pd Pd Pd Pd Ge Ge Ge Ge Pd Pd Pd Pd Ge Ge Ge Ge Pd Pd Pd Pd Ge Ge Ge Ge Pd Pd Pd Pd Ge Ge Ge Ge Pd Pd Pd Pd Ge Ge Ge Ge Pd Pd Pd Pd Ge Ge Ge Ge Pd Pd Pd Pd Ge Ge Ge Ge Pd Pd Pd Pd Ge Ge", "substrate_atoms": 60, "positions_from_the_learned_potential_A": [[-1.95, -3.04, 7.28], [-1.94, -6.62, 7.42], [-0.01, -5.68, 7.7], [-0.0, -1.06, 9.05], [3.88, -7.02, 9.38], [-1.94, -3.85, 10.28], [-0.0, -0.56, 11.23], [-0.0, -6.53, 11.55], [0.0, -2.19, 12.75], [3.88, -8.13, 13.06], [-1.94, -4.88, 14.0], [-0.0, -1.64, 14.93], [3.88, -7.58, 15.24], [0.0, -3.26, 16.47], [3.89, -9.24, 16.79], [-1.68, -6.1, 17.88], [-0.01, -2.76, 18.74], [3.84, -8.78, 18.94], [-0.0, -4.42, 20.22], [-2.05, -3.47, 20.47], [1.94, -3.04, 7.28], [1.94, -6.62, 7.42], [3.88, -5.68, 7.7], [-1.94, -8.08, 9.05], [-3.89, -7.02, 9.38], [1.94, -3.85, 10.28], [-1.94, -7.59, 11.23], [3.88, -6.53, 11.55], [-1.94, -9.22, 12.75], [-3.88, -8.13, 13.06], [1.94, -4.88, 14.0], [-1.94, -8.67, 14.93], [-3.88, -7.58, 15.24], [-1.94, -10.3, 16.41], [-3.89, -9.22, 16.81], [1.78, -6.08, 17.8], [-1.94, -9.8, 18.6], [-3.87, -8.75, 18.97], [-1.82, -11.6, 19.87], [2.06, -3.51, 20.35], [-0.01, -10.07, 7.28], [-0.0, -13.65, 7.42], [-3.89, -5.68, 7.7], [1.94, -8.08, 9.05], [-0.0, -7.02, 9.38], [0.0, -10.88, 10.28], [1.94, -7.59, 11.23], [-3.89, -6.53, 11.55], [1.94, -9.22, 12.75], [-0.0, -8.13, 13.06], [-0.0, -11.91, 14.0], [1.94, -8.67, 14.93], [-0.0, -7.58, 15.24], [1.94, -10.31, 16.38], [0.01, -9.27, 16.77], [-0.06, -13.18, 17.71], [1.96, -9.85, 18.58], [0.02, -8.84, 18.97], [1.83, -11.66, 19.84], [0.01, -10.62, 20.26], [-0.12, -4.85, 33.04], [-1.05, -1.33, 33.04], [0.85, -2.72, 32.16], [-2.01, -6.24, 32.16], [-5.04, -6.93, 31.9], [-1.95, -3.41, 31.9], [1.95, -4.84, 31.19], [-3.12, -8.35, 31.19], [-0.24, -3.22, 30.02], [4.89, -6.74, 30.02], [0.92, -1.14, 29.2], [3.73, -4.66, 29.2], [0.86, -12.31, 28.86], [3.79, -8.79, 28.86], [1.94, -3.19, 28.02], [-3.12, -6.71, 28.02], [-0.23, -1.5, 26.98], [-0.96, -5.05, 26.98], [-4.95, -6.45, 26.12], [-2.04, -9.95, 26.06], [0.83, -3.56, 25.81], [3.82, -7.08, 25.78], [-3.85, -8.5, 25.0], [2.7, -5.0, 25.0], [5.63, -6.8, 23.77], [-0.98, -3.37, 23.93], [0.82, -4.89, 23.17], [-2.16, -8.39, 23.04], [0.74, -1.93, 22.91], [3.73, -5.48, 22.77], [-3.89, -6.99, 21.75], [2.52, -3.39, 22.2], [-0.12, -11.87, 33.04], [-1.05, -8.36, 33.04], [0.85, -9.75, 32.16], [3.81, -6.24, 32.16], [0.78, -6.93, 31.9], [-1.95, -10.44, 31.9], [-3.87, -4.84, 31.19], [2.7, -8.35, 31.19], [-0.24, -10.25, 30.02], [-0.94, -6.74, 30.02], [0.92, -8.17, 29.2], [-2.09, -4.66, 29.2], [0.86, -5.28, 28.86], [-2.03, -8.79, 28.86], [1.94, -10.22, 28.02], [2.7, -6.71, 28.02], [-0.2, -8.54, 26.96], [-0.96, -12.04, 26.97], [0.88, -6.45, 26.05], [-2.08, -2.95, 26.16], [0.84, -10.59, 25.75], [-1.98, -7.09, 25.77], [1.98, -8.5, 24.93], [-3.16, -5.02, 25.0], [-0.22, -7.03, 23.77], [-0.87, -10.43, 23.78], [1.03, -11.86, 22.96], [3.72, -8.22, 23.06], [0.94, -8.99, 22.71], [-2.05, -5.59, 22.87], [1.89, -6.87, 21.66], [2.97, -10.35, 22.19]], "relaxed_positions_A": [[-1.95, -3.04, 7.28], [-1.94, -6.62, 7.42], [-0.01, -5.68, 7.7], [-0.0, -1.06, 9.05], [3.88, -7.02, 9.38], [-1.94, -3.85, 10.28], [-0.0, -0.56, 11.23], [-0.0, -6.53, 11.55], [0.0, -2.19, 12.75], [3.88, -8.13, 13.06], [-1.94, -4.88, 14.0], [0.0, -1.64, 14.93], [3.88, -7.58, 15.24], [0.0, -3.3, 16.47], [3.89, -9.25, 16.81], [-1.77, -6.1, 17.88], [-0.01, -2.77, 18.77], [3.86, -8.74, 18.96], [-0.01, -4.46, 20.22], [-2.04, -3.45, 20.52], [1.94, -3.04, 7.28], [1.94, -6.62, 7.42], [3.88, -5.68, 7.7], [-1.94, -8.08, 9.05], [-3.89, -7.02, 9.38], [1.94, -3.85, 10.28], [-1.94, -7.59, 11.23], [3.88, -6.53, 11.55], [-1.94, -9.22, 12.75], [-3.88, -8.13, 13.06], [1.94, -4.88, 14.0], [-1.94, -8.67, 14.93], [-3.88, -7.58, 15.24], [-1.93, -10.34, 16.4], [-3.89, -9.25, 16.8], [1.85, -6.08, 17.8], [-1.94, -9.8, 18.61], [-3.85, -8.72, 18.96], [-1.82, -11.64, 19.86], [2.07, -3.49, 20.39], [-0.01, -10.07, 7.28], [-0.0, -13.65, 7.42], [-3.89, -5.68, 7.7], [1.94, -8.08, 9.05], [-0.0, -7.02, 9.38], [0.0, -10.88, 10.28], [1.94, -7.59, 11.23], [-3.89, -6.53, 11.55], [1.94, -9.22, 12.75], [0.0, -8.13, 13.06], [0.0, -11.91, 14.0], [1.94, -8.67, 14.93], [0.0, -7.58, 15.24], [1.95, -10.35, 16.39], [0.01, -9.28, 16.78], [-0.02, -13.18, 17.71], [1.97, -9.83, 18.6], [0.02, -8.81, 18.98], [1.84, -11.66, 19.86], [0.0, -10.62, 20.3], [-0.14, -4.81, 33.1], [-1.06, -1.3, 33.1], [0.83, -2.69, 32.22], [-2.03, -6.2, 32.23], [-5.06, -6.9, 31.96], [-1.97, -3.38, 31.96], [1.94, -4.81, 31.26], [-3.14, -8.32, 31.25], [-0.25, -3.19, 30.09], [4.87, -6.71, 30.09], [0.9, -1.11, 29.26], [3.71, -4.63, 29.27], [0.84, -12.27, 28.93], [3.77, -8.76, 28.92], [1.93, -3.16, 28.08], [-3.14, -6.67, 28.08], [-0.26, -1.5, 27.05], [-0.97, -5.02, 27.04], [-4.98, -6.43, 26.21], [-2.05, -9.94, 26.06], [0.81, -3.55, 25.87], [3.81, -7.07, 25.85], [-3.88, -8.46, 25.08], [2.68, -5.0, 25.05], [5.63, -6.79, 23.84], [-0.98, -3.38, 23.96], [0.81, -4.88, 23.2], [-2.18, -8.38, 23.13], [0.76, -1.93, 22.98], [3.71, -5.5, 22.8], [-3.91, -7.01, 21.83], [2.52, -3.4, 22.22], [-0.14, -11.84, 33.1], [-1.06, -8.33, 33.1], [0.83, -9.72, 32.22], [3.79, -6.2, 32.23], [0.77, -6.9, 31.96], [-1.97, -10.41, 31.96], [-3.89, -4.81, 31.26], [2.69, -8.32, 31.25], [-0.25, -10.22, 30.09], [-0.95, -6.71, 30.09], [0.9, -8.14, 29.26], [-2.11, -4.63, 29.27], [0.84, -5.24, 28.93], [-2.05, -8.76, 28.92], [1.93, -10.19, 28.08], [2.68, -6.67, 28.08], [-0.23, -8.52, 27.02], [-0.99, -12.01, 27.03], [0.87, -6.44, 26.13], [-2.11, -2.94, 26.18], [0.81, -10.59, 25.83], [-1.99, -7.07, 25.85], [1.95, -8.48, 24.99], [-3.19, -5.03, 25.07], [-0.21, -7.02, 23.77], [-0.88, -10.44, 23.78], [1.03, -11.85, 23.02], [3.74, -8.22, 23.12], [0.95, -9.0, 22.76], [-2.07, -5.6, 22.92], [1.91, -6.88, 21.69], [2.98, -10.35, 22.23]], "largest_force_eV_per_A": 0.044}, "run_times": ["structure search with the learned potential PET-MAD and D3 (124 atoms): 192 s on 16 vCPUs (Intel Xeon).", "r²SCAN+rVV10 relaxation of a slab in our DFT code, 6 runs (60 to 124 atoms): 218 to 2,399 s each on 16 vCPUs (AMD EPYC, Intel Xeon).", "r²SCAN+rVV10 single point of a slab in our DFT code, 6 runs (60 to 124 atoms): 206 to 4,120 s each on 16 vCPUs (AMD EPYC, Intel Xeon).", "r²SCAN+rVV10 relaxation of a slab in our DFT code (64 atoms): 73 s on 16 vCPUs (AMD EPYC).", "r²SCAN+rVV10 single point of a slab in our DFT code (64 atoms): 145 s on 16 vCPUs (Intel Xeon)."]}